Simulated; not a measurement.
{"formula": "C6H4ClNO3", "space_group": "P2_1/c", "property": "Bader charges", "method": {"name": "r²SCAN+rVV10, with Bader's analysis of the density", "program": "our DFT code", "known_error": "In our tests on over 100 crystals, our DFT code's and VASP's mean charges of an element differed by 0.01 e in the median, and by about 0.3 e at most, in perchlorates, where our DFT code's match a calculation with all the electrons."}, "notes": ["Sites are numbered by element in the order of the structure's list, and are given only where an element's atoms differ by 0.05 e or more.", "A Bader charge is not an oxidation state: in a salt it's usually smaller, and in an alloy it also counts how the atoms share the space.", "Our own script averages the atoms' charges, and gives any maximum of the density on a bond between two like atoms of a non-metal or metalloid to those atoms.", "The remaining notes are on the crystal's structure and ground state.", "In a crystal of molecules, the gap in r²SCAN+rVV10 was typically 35 to 45% narrower than by G₀W₀ in our tests."], "values": {"mean_charges_e": {"C": 0.62, "H": 0.37, "O": -1.24, "N": -1.33, "Cl": -0.21}, "charges_of_unlike_sites_e": {"C1": 1.43, "C2": 0.04, "C3": 0.07, "C4": 0.05, "C5": 0.47, "C6": 1.68, "H1": 0.12, "H2": 0.53, "H3": 0.65, "H4": 0.19}, "mean_basin_volumes_Å3": {"C": 8.4, "H": 3.6, "O": 16.8, "N": 13.3, "Cl": 27.6}}, "structure": {"cell": {"a": 5.239, "b": 10.604, "c": 11.501, "beta": 101.56}, "sites": [["C", "4e", 0.0571, 0.189, 0.0525], ["C", "4e", 0.0621, 0.6435, 0.8221], ["C", "4e", 0.0759, 0.1838, 0.5963], ["C", "4e", 0.2262, 0.7274, 0.7769], ["C", "4e", 0.249, 0.6513, 0.3194], ["C", "4e", 0.3781, 0.6792, 0.6916], ["H", "4e", 0.0506, 0.5465, 0.7922], ["H", "4e", 0.1376, 0.5227, 0.4329], ["H", "4e", 0.3741, 0.2253, 0.9012], ["H", "4e", 0.3779, 0.5816, 0.2935], ["O", "4e", 0.1756, 0.1454, 0.9774], ["O", "4e", 0.3713, 0.5689, 0.6609], ["O", "4e", 0.4784, 0.2339, 0.3479], ["N", "4e", 0.1129, 0.614, 0.4009], ["Cl", "4e", 0.2765, 0.0825, 0.5402]], "relaxed_in": "r²SCAN+rVV10", "starting_structure": "a measured one from the Crystallography Open Database"}, "ground_state": {"method": "r²SCAN+rVV10", "program": "our DFT code", "energy_above_hull_meV_per_atom": 218, "magnetic_order": "none"}, "notes_on_the_results": {"notes": ["The remaining notes are on the crystal's structure and ground state.", "Its volume ends 7% smaller than in the measured structure from which it began. The calculation leaves out thermal and zero-point expansion."]}, "run_times": {"this_property": ["Our DFT code, r²SCAN+rVV10 single point with Bader charges (60 atoms, 72 k-points): 25 s on 16 vCPUs (AMD EPYC)."]}}